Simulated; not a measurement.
{"formula": "CoMn2RuN4", "space_group": "P1", "property": "magnetic moments under pressure", "method": {"name": "r²SCAN, from cells of slightly less and more volume with the shape and atoms relaxed, at 0 K", "program": "dft", "known_error": "In our tests of r²SCAN on three strongly magnetic metals, the net moment's fall with pressure was within 12% of the measured one in two of them, but three times too small in YFe₂, and in 29 crystals whose d ln m/d ln V was 1 or more, another meta-GGA found no magnetic order in half, and typically differed by a factor of two in the rest."}, "notes": ["The remaining notes are on the crystal's structure and ground state.", "r²SCAN can give a metal moments that are too large, or that the real one lacks, and can choose the wrong order.", "r²SCAN puts the magnetic metals Cr, Fe and Co too low in energy beside many of their compounds, so this crystal's energy above the hull may be too high."], "caution": "The crystal's structure or ground state is in some doubt; see the notes after the results.", "values": {"log_moment_slope_with_log_volume": 2.73, "hydrostatic_bulk_modulus_GPa": 111}, "structure": {"cell": {"a": 4.302, "b": 4.475, "c": 5.344, "alpha": 114.45, "beta": 113.18, "gamma": 90.14}, "sites": [["Co", "1a", 0, 0, 0], ["Mn", "1a", 0.5708, 0.5011, 0.0175], ["Mn", "1a", 0.7928, 0.2749, 0.5154], ["Ru", "1a", 0.2738, 0.7194, 0.5073], ["N", "1a", 0.1744, 0.6294, 0.795], ["N", "1a", 0.4001, 0.3547, 0.2402], ["N", "1a", 0.6474, 0.1204, 0.7364], ["N", "1a", 0.9131, 0.8955, 0.276]], "relaxed_in": "r²SCAN", "starting_structure": "a calculated one from the Open Quantum Materials Database"}, "ground_state": {"method": "r²SCAN", "program": "dft", "energy_above_hull_meV_per_atom": 156, "magnetic_order": "antiferromagnetic"}, "notes_on_the_results": {"notes": ["With 2% less and more volume (steps of 0.02 in ln V), and the shape and atoms relaxed, in the same magnetic order, the pressure changes by +2.62 and −1.82 GPa, which is a bulk modulus of 111 GPa. Each 1% of volume changes a by 0.42%, b by −0.08% and c by 0.45%, and the angles too.", "The integral of the spin density's size, which is 1.03 μB per atom, changes by −5.18% when squeezed and by +5.75% when stretched, so d ln m/d ln V is 2.73.", "The remaining notes are on the crystal's structure and ground state.", "The crystal's relaxation began in space group I-4 with 8 atoms in the primitive cell, and didn't keep that symmetry.", "Against the structure on which the magnetic orders were first compared, the lowest one's relaxation strains the crystal by up to 2.3% and shifts atoms by up to 0.16 Å."]}, "run_times": {"this_property": ["r²SCAN relaxation in a fixed cell, 11 runs (16 atoms, 528 k-points, spin-polarised): from 3.0 min to 6.3 min (both of those: 7 steps) on 16 vCPUs (Intel Xeon), summing to 47 min."]}}